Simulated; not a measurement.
{"formula": "SrBiO2Br", "space_group": "Cmcm", "property": "point defect", "of": {"defect": "Br vacancy"}, "method": {"name": "HSE06 supercell at one k-point, with the atoms held where r²SCAN left them after a search in PBEsol, and corrected for its size", "program": "VASP 6.6.1, with our DFT code for the band gap and the permittivities, and pydefect 0.10.1 for the correction", "known_error": "Seven anion vacancies' levels were 0.5 eV from measured ones on average."}, "notes": ["Charges from +1 to −3 were calculated, in a supercell of 60 atoms whose images lie 11.3 Å apart. There, at one mean-value k-point, away from Γ, VASP relaxed twelve defect structures with PBEsol, and then, with r²SCAN, the best at each charge that the defect held. A relaxation stops, often at its first step in the second functional, once it is predicted to gain under 4 meV more in the first or 8 meV in the second, and that gain is counted. One that runs out of steps may have up to 50 meV left. The size correction (after Kumagai and Oba) uses a static permittivity of 9.1 to 16.6 by axis.", "A charge more negative than −1 would be unusual for this defect, and isn't counted.", "In such a compound of Bi, HSE06's gap may be too wide as well as too narrow, and the levels' depths err with it.", "The remaining notes are on the crystal's structure and ground state.", "With spin–orbit coupling a gap in r²SCAN is usually too narrow, so it needn't be nearer the real one than the gap without."], "caution": "Some of these results are doubtful; see the notes after them.", "structure": {"cell": {"a": 5.8, "b": 12.925, "c": 5.674}, "sites": [["Sr", "4c", 0, 0.1029, 0.25], ["Bi", "4c", 0, 0.4217, 0.25], ["O", "8e", 0.268, 0, 0], ["Br", "4c", 0, 0.7555, 0.25]], "relaxed_in": "r²SCAN", "starting_structure": "a measured one from the Crystallography Open Database"}, "values": {"host_band_gap_eV": 4.25, "stable_charges": [1, 0, -1], "further_charges_may_be_stable": true, "transition_levels": [{"charges": "+1/0", "above_valence_band_eV": 3.33, "below_conduction_band_eV": 0.93}, {"charges": "0/-1", "above_valence_band_eV": 3.9, "below_conduction_band_eV": 0.36}]}, "ground_state": {"method": "r²SCAN", "program": "our DFT code", "energy_above_hull_meV_per_atom": 0, "magnetic_order": "none"}, "notes_on_the_results": {"notes": ["VASP then ran HSE06 on five of the defect's structures and on the perfect cell, with the atoms held. Those are the states that were stable in r²SCAN or might become so, and the hybrid hasn't tested any other charge. The valence-band top is the perfect cell's highest level, moved by r²SCAN's step from its k-point to the true top, and the gap of 4.3 eV is HSE06's by our DFT code. These values leave out spin–orbit coupling, which narrows the ground state's gap by 0.23 eV.", "The study in r²SCAN has these doubts. At a charge of −3, but for the move of the conduction-band bottom to HSE06's, electrons are bound hardly more deeply than in the perfect crystal, if at all, and may lie on the host. So that charge isn't counted. Whether a charge more negative than −1 is stable isn't known, since that turns on an energy that this method can't give. The hybrid ran only on its structures, so a level beside a charge of −3 isn't settled here either.", "As the Fermi level rises through the gap, the defect's charge seems to go from +1 to 0, then −1, then −3. (+1/0) lies 3.33 eV above the valence-band top and 0.93 eV below the conduction-band bottom. (0/−1) lies 3.90 eV above the valence-band top and 0.36 eV below the conduction-band bottom. (−1/−3) isn't settled, and came out 3.92 eV above the valence-band top and 0.33 eV below the conduction-band bottom. It takes more than one electron at once (negative U), and there the charge −2 lies 0.27 eV higher.", "Counting from the valence-band top, the study from r²SCAN's energies, in the same gap, has (+1/0) at 3.20 eV; (0/−1) at 3.83 eV; (−1/−3) at 4.03 eV. Not all of that study's levels are settled.", "At a charge of +1, its 4 nearest Sr (at first 3.38 to 3.51 Å away) move about 0.1 Å outwards, its 4 nearest Bi (at first 3.61 to 3.65 Å away) move about 0.05 Å outwards, its 8 nearest O (at first 3.80 to 3.84 Å away) move about 0.05 Å inwards, and its 4 nearest Br (at first 4.06 Å away) move about 0.15 Å inwards. At a charge of 0, with one unpaired electron and 35% of the atoms' spin on four Bi, its 4 nearest Sr (at first 3.38 to 3.51 Å away) move about 0.05 Å outwards, its 4 nearest Bi (at first 3.61 to 3.65 Å away) move about 0.05 Å inwards, its 8 nearest O (at first 3.80 to 3.84 Å away) move by under 0.05 Å on average, and its 4 nearest Br (at first 4.06 Å away) move by under 0.05 Å on average. At a charge of −1, its 4 nearest Sr (at first 3.38 to 3.51 Å away) move by under 0.05 Å on average, its 4 nearest Bi (at first 3.61 to 3.65 Å away) move about 0.1 Å inwards, its 8 nearest O (at first 3.80 to 3.84 Å away) move by under 0.05 Å on average, and its 4 nearest Br (at first 4.06 Å away) move about 0.05 Å outwards. At a charge of −3, its 4 nearest Sr (at first 3.38 to 3.51 Å away) move by under 0.05 Å on average, its 4 nearest Bi (at first 3.61 to 3.65 Å away) move by up to 0.7 Å inwards, its 8 nearest O (at first 3.80 to 3.84 Å away) move about 0.05 Å inwards, and its 4 nearest Br (at first 4.06 Å away) move by under 0.05 Å on average.", "At a charge of −3 the defect has more electrons than its kind usually holds. The extra electrons may be trapped on the host's atoms beside it, and no run shows whether they would be lower if trapped far away.", "The remaining notes are on the crystal's structure and ground state.", "Without spin–orbit coupling, a wide gap in r²SCAN of an oxide of Bi is typically within about 10% of the measured edge of absorption."]}, "run_times": {"this_property": ["Our DFT code, r²SCAN single point (10 atoms, 48 k-points): 7 s on 4 vCPUs (AMD EPYC).", "Our DFT code, HSE06 single point with band energies (10 atoms, 36 k-points, bands at 2 k-points): 43 s on 16 vCPUs (Intel Xeon).", "Our DFT code, r²SCAN single point with band energies (10 atoms, 90 k-points, bands at 4 k-points): 9 s on 4 vCPUs (Intel Xeon).", "Our DFT code, r²SCAN DFPT Γ-point phonons, permittivity and Born charges with their ground state (10 atoms, 48 k-points, further k-points of its own for the field's response): 22 s on 16 vCPUs (AMD EPYC).", "pydefect, finite-size charge corrections, 18 runs: 2 to 3 s each on 4 vCPUs, summing to 37 s.", "Its runs, timed or not, include those on the perfect crystal, and the semilocal search for the defect's structures."]}}